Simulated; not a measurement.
{"film": "amorphous In–Si–Zn oxide (In:Si:Zn = 3:1:2)", "defect": "one H in an oxygen vacancy", "series": "Single H atoms in oxygen vacancies in amorphous In–Si–Zn oxide (In:Si:Zn = 3:1:2), from site to site", "method": "Plane-wave PAW DFT in our DFT code, at the one k-point (¼, ¼, ¼) and at the film's own fixed lattice. r²SCAN found the structures, with the middle of a smooth cutoff at 330 eV in the searches and then at 540 eV. HSE06, DD-PBE0 and HISS are single points at those structures, at 510 eV. DD-PBE0 has 1/ε∞ = 0.282 of exact exchange, by the film's calculated ε∞, and HISS is a double range-separated hybrid. An even number of electrons was relaxed without spin, and then tested for a lower magnetic state in r²SCAN, but in the hybrids only at saddles with a narrow gap. \"HSE06, relaxed\" is no single point, but has each structure converged again in HSE06. At each charge DFT relaxed starting structures about the site, and for a full shell that stayed there a learned potential proposed more. The lowest form at the site was taken, which needn't be the lowest in the cell. Where hops were searched, it then settled, step by step, into any lower minimum that it reaches with its electrons kept, either over less than 0.2 eV or, if that minimum is no hop away, by a way no higher than its lowest hop. Values are for the settled form unless they say otherwise. Only forms with the H on metal were searched, and a hydroxyl beside trapped electrons may lie lower, as one did by 1.1 eV in r²SCAN in a cell of amorphous SnO₂. Further electrons count as the defect's if a metal within 4.2 Å of the H has a good share of them, so their trap may be a new bond beside it. Some starts at −1 moved metals, an O or the H by 1 to 3 Å to make room for one, and how fast such a form arises is unknown. The learned potential followed up only the first round of those starts, and only where that gave a new or lower form. A formation energy has the Fermi level at the conduction edge, counts O from ½O₂ and H from ½H₂ at rest, and has Kumagai and Oba's correction for a charge's images. A level (q/q′) is the Fermi level at which those charges tie. Levels are counted from the same method's conduction edge in the perfect cell, with its atoms at rest, so a negative one is in the gap and a positive one in the band. That edge is at Γ, from a 2×2×2 mesh. Electrons that spread over more than a quarter of the atoms are the band's, and give no value. Atoms' shares and charges, lengths and harmonic wavenumbers are r²SCAN's. A free energy adds the ideal gas and three modes for each atom that comes or goes, and no other change in the film's vibrations or edges. To see whether the glass itself had relaxed, each full shell's form was undone, with any missing O put back in the best of up to 25 holes. A form one hop away wasn't, and may include such a gain. It's the end of one of the lowest few hops, and others may end lower. A metal counts as bonded to O and to H within 2.65 and 2.45 Å for In, 2.15 and 1.95 Å for Si and 2.5 and 2.25 Å for Zn. A bond to O is broken or made if it passes that by 0.15 Å on both sides. Coordinates are in Å from the O, the vacant site, the H or the middle of two H.", "film's_making": "The film is modelled by 6 cubic and periodic cells of 145 atoms, with no surface and no hydrogen of their own. They're fully oxidised (In at +3, Si at +4, Zn at +2), so no cation dopes them, and they have no carriers. A learned potential cooled each from a melt, at 30 K/ps from 1,900 to 700 K, at no pressure. Its cations began mixed at random, and cells so small can't show whether they would separate. r²SCAN relaxed the cells to zero pressure, though a cube keeps a shear stress, mostly of 1 to 2 GPa, and aged them: it put a vacancy (neutral, and +2) or a proton at each O, or a hydride beside each metal atom, relaxed, undid that and relaxed again, and kept forms that were over 0.04 eV lower with no O–O or metal–metal bond. A wider search can still find lower ones. A sputtered or ALD film isn't made so, and its structure may differ.", "known_errors": "A random sample of defects was repeated, across some tens of amorphous oxides of In or Sn with various other cations. At the same structures, 34 r²SCAN levels differed in VASP by 0.03 eV, and 70 formation energies by 0.05 (root mean squares; 2 and 4% of the gap). From each method's conduction edge, 136 levels lay on average 0.53 eV higher in r²SCAN than in the RPA with G₀W₀'s edge, and 0.38 higher in HSE06 (20 and 14% of G₀W₀'s gap). DD-PBE0's and HISS's differed from the RPA's by 2 and 4% of it (root mean squares), though their gaps are 19 and 23% wider. None of those was a one-electron level, or that of a hydroxyl's own search. The following tests are of the same methods in amorphous In–Ga–Zn oxides, and not in this film. At 34 sites r²SCAN's search was repeated with twice the effort and another seed. Of their 60 forms, 49 kept their energy within 0.05 eV. Seven came out lower, by up to 0.4 eV (about 30% of r²SCAN's gap), and four higher, by up to 0.75. Forms in five compositions were relaxed again in cells eight times as large, in r²SCAN at the lower cutoff and with no new search. Some bare vacancies then gave their electrons to the band, and fell by 0.4 to 1.5 eV (30% of r²SCAN's gap or more), so the small cell can hold forms that a film wouldn't. They were all three neutral ones whose filled level lay within 0.3 eV of the conduction edge, three of 13 from there to 0.7, and seven of nine at +1 within 0.6, but none of 13 deeper forms. With electrons kept at the defect, 39 levels moved by 0.05 eV (root mean square; 4% of that gap), and 81 formation energies by 0.06, but 20 others, in which more than five atoms move over 0.5 Å, by 0.18 (15%). Those tests were made before starts that rearrange the film were added at −1. With about twice the starts, that form's energy then stayed within 0.05 eV at 11 of 16 sites, fell at two, by up to 0.7 eV (about half of r²SCAN's gap), and rose at three, by up to 0.5. In cells eight times as large, 20 forms with two electrons trapped beside one H were relaxed again too. Five of the nine whose filled level lay over r²SCAN's conduction edge or within 0.3 eV of it gave them to the band, but none of 11 deeper ones. With their electrons kept, their levels moved by 0.05 eV (root mean square; 3% of r²SCAN's gap).", "lab_check": "Nothing that this method gives for defects in this film has been checked against measurements. Against six measured amorphous oxides with Sn or Mg, HSE06's gaps were on average 31% too narrow, and HISS's and DD-PBE0's 12 and 15% off (root mean squares). What follows is of the same method in oxides of In, Ga and Zn alone. We found no measured thermodynamic level or formation energy of this defect in an amorphous film, so those and their trends with composition are unchecked. In crystalline ZnO, r²SCAN makes H on an O site a shallow donor, as is observed. Five of hydrogen's harmonic wavenumbers in crystalline ZnO and In₂O₃ were 5.3% from measured ones in r²SCAN (root mean square, with the stretches' anharmonicity taken out), which just misses our bar of 5%. This defect's two were 8% low and 5% high. HSE06's gap of amorphous InGaZnO₄ is 21% under measured ones, and DD-PBE0's and HISS's are 8 to 9% over.", "cell": {"atoms": "In30 Si10 Zn20 O85", "side_Å": 12.18, "film's_density_g/cm³": 5.81}, "site": "cell 6, site 79 (In2Si), an O that was chosen at random, apart from its cell's others", "that_O_in_the_perfect_film": {"its_metals_(and_how_many_O_each_has)": "Si at 1.62 Å (4 O), In at 2.19 Å (6 O), In at 2.22 Å (6 O)", "Bader_charge_e": -1.53, "electron's_potential_energy_over_the_mean_at_O_eV": 0.08, "atoms_within_3.5_Å_xyz": "O 0.00 0.00 0.00; Si 0.58 1.47 0.32; In -0.28 -0.96 -1.95; In -0.74 -1.55 1.40; O -1.86 -1.62 -0.63; O 2.12 1.33 0.79; O 0.46 2.41 -1.00; O -0.30 2.16 1.54; O 0.94 -0.61 2.56; O 1.48 -2.14 -1.50; O -2.43 1.11 -1.43; Zn 2.64 -0.44 1.46; O 1.44 0.18 -2.92; O -2.66 -0.67 1.93; Zn -1.43 2.77 -1.25; Zn 0.44 1.19 3.14; O 0.23 -3.31 0.87; In -3.48 0.01 -0.01"}, "cell's_gap_eV": {"r²SCAN": 1.38, "HSE06": 2.5, "DD-PBE0": 3.51, "HISS": 3.37, "HSE06, relaxed": 2.57}, "calculated_static_permittivity_in_the_correction": 13.3, "charges": [{"charge": "+1", "starting_structures": "28", "hydrogen_is": "H on metal", "hydrogen": [{"nearest_O_Å": 2.488, "its_metals": "Si at 1.49 Å (3 O)", "Bader_charge_e": -0.73}], "from_the_chosen_site_Å": 0.24, "film's_change": {"furthest_move": "O by 0.75 Å", "move_over_0.5_Å": "2 O", "bonds_broken": "1 In–O and 3 Zn–O"}, "atoms_within_3.5_Å_xyz": "H 0.00 0.00 0.00; Si 0.60 1.34 0.27; O 2.11 1.08 0.75; In -0.37 -1.21 -2.15; O -0.30 2.00 1.46; O 0.51 2.24 -1.06; In -0.81 -1.97 1.43; O -1.69 -1.84 -0.63; O -2.02 0.69 -1.53; O 0.85 -0.89 2.36; O 1.43 -2.00 -1.33; Zn 2.65 -0.71 1.29; Zn 0.37 0.91 3.04; Zn -1.39 2.57 -1.34; O 1.07 0.07 -3.13; In -3.34 -0.23 -0.09; O -2.64 -0.91 1.85", "H's_wavenumbers_cm⁻¹": [2110, 920, 824], "formation_energy_eV": {"r²SCAN": 3.54, "HSE06": 3.64, "DD-PBE0": 4.12, "HISS": 4.33, "HSE06, relaxed": 3.68}, "of_which_the_images'_correction_in_r²SCAN_eV": 0.08, "to_add_for_a_free_energy_eV": {"for its H, against 0.05 bar of H₂": {"100 °C": 0.36}, "note": "Those two gases can't be in equilibrium together. In H₂, water sets a far lower potential for O, which wasn't calculated."}}, {"charge": "0", "starting_structures": "4, of which 1 gave electrons to the conduction band", "hydrogen_is": "H on metal", "hydrogen": [{"nearest_O_Å": 2.471, "its_metals": "Si at 1.50 Å (3 O), In at 2.31 Å (5 O)", "Bader_charge_e": -0.74}], "trapped_electrons": {"of_the_highest_filled_level": "Zn with 3 O has 22% (and gains 0.26 e), Zn with 3 O has 22% (and gains 0.31 e), Zn with 4 O has 4% (and gains 0.03 e)", "closest_of_those_metals": "Zn–Zn at 2.81 Å, against 2.95 in the perfect film"}, "from_the_chosen_site_Å": 0.59, "film's_change": {"furthest_move": "O by 2.78 Å", "move_over_0.5_Å": "11 O, 2 In and 3 Zn", "bonds_broken": "5 In–O and 8 Zn–O", "bonds_made": "7 In–O and 4 Zn–O"}, "trapped_electrons'_Kohn–Sham_level_eV": {"r²SCAN": -0.42, "HSE06": -0.95, "DD-PBE0": -1.86, "HISS": -1.5, "HSE06, relaxed": -0.92}, "formation_energy_eV": {"r²SCAN": 5.14, "HSE06": 5.11, "DD-PBE0": 5.15, "HISS": 5.4, "HSE06, relaxed": 5.12}}, {"charge": "−1", "starting_structures": "72, of which 53 gave electrons to the conduction band and 1 trapped their charge elsewhere in the film", "hydrogen_is": "H on metal", "hydrogen": [{"nearest_O_Å": 2.472, "its_metals": "Si at 1.50 Å (3 O), In at 2.31 Å (5 O)", "Bader_charge_e": -0.74}], "trapped_electrons": {"of_the_highest_filled_level": "Zn with 3 O has 22% (and gains 0.61 e), Zn with 3 O has 22% (and gains 0.49 e)", "closest_of_those_metals": "Zn–Zn at 2.50 Å, against 3.29 in the perfect film"}, "from_the_chosen_site_Å": 0.55, "film's_change": {"furthest_move": "O by 2.87 Å", "move_over_0.5_Å": "11 O, 2 In and 4 Zn", "bonds_broken": "5 In–O and 8 Zn–O", "bonds_made": "7 In–O and 4 Zn–O"}, "atoms_within_3.5_Å_xyz": "H 0.00 0.00 0.00; Si 0.51 1.41 -0.03; In -1.17 -1.82 0.79; O 2.07 1.30 0.39; O -0.43 2.22 1.03; O 0.30 1.95 -1.55; O -1.57 -1.51 -1.30; In -0.19 -0.88 -2.66; O 1.64 -1.62 -1.81; O -2.70 -0.35 1.32; Zn 0.47 0.84 2.87; O 0.55 -2.98 0.56; Zn 3.04 -0.36 0.52; O -2.58 1.28 -1.84", "H's_wavenumbers_cm⁻¹": [2102, 830, 815], "trapped_electrons'_Kohn–Sham_level_eV": {"r²SCAN": -0.46, "HSE06": -1.03, "DD-PBE0": -1.93, "HISS": -1.54, "HSE06, relaxed": -1.05}, "formation_energy_eV": {"r²SCAN": 5.03, "HSE06": 4.83, "DD-PBE0": 4.46, "HISS": 4.81, "HSE06, relaxed": 4.78}, "of_which_the_images'_correction_in_r²SCAN_eV": 0.08, "to_add_for_a_free_energy_eV": {"note": "Those two gases can't be in equilibrium together. In H₂, water sets a far lower potential for O, which wasn't calculated."}}], "level_(+1/−1)_from_the_conduction_edge_eV": {"r²SCAN": 0.75, "HSE06": 0.59, "DD-PBE0": 0.17, "HISS": 0.24, "HSE06, relaxed": 0.55}, "stable_charge_at_the_conduction_edge,_before_any_hop": {"r²SCAN": "+1", "HSE06": "+1", "DD-PBE0": "+1", "HISS": "+1", "HSE06, relaxed": "+1"}, "those_methods_agree_on_it": true, "formation_energy_of_this_site's_vacancy_with_no_H,_before_any_settling_elsewhere,_by_charge_eV": {"+2": {"r²SCAN": 3.28, "HSE06": 3.52, "DD-PBE0": 4.46, "HISS": 4.74, "HSE06, relaxed": 3.6}, "0": {"r²SCAN": 5.03, "HSE06": 4.83, "DD-PBE0": 4.91, "HISS": 5.35, "HSE06, relaxed": 4.83}}, "energy_of_filling_it_from_H₂,_for_each_H,_with_electrons_at_the_conduction_edge_eV": {"from charge 0 to +1": {"r²SCAN": -1.48, "HSE06": -1.18, "DD-PBE0": -0.8, "HISS": -1.02, "HSE06, relaxed": -1.14}, "from charge +2 to +1": {"r²SCAN": 0.26, "HSE06": 0.12, "DD-PBE0": -0.34, "HISS": -0.41, "HSE06, relaxed": 0.09}}, "repeats": [{"method": "Exact exchange with RPA correlation in our DFT code, on r²SCAN's orbitals, with a screening cutoff of 200 eV and at the same k-point and structures. The program warns of so coarse a mesh, but in one InGaZnO₄ cell a 2×2×2 one moved a level and two barriers by under 0.01 eV (about 1% of a barrier). The gap and the edge are G₀W₀'s, on r²SCAN, with a 2×2×2 mesh and a screening cutoff of 100 eV, and the images' correction is r²SCAN's.", "cell's_gap_eV": 3.03, "level_(+1/−1)_from_the_conduction_edge_eV": 0.26}], "notes": ["At charge 0, in r²SCAN, the highest filled level lies over the conduction edge or within 0.6 eV of it, so in a larger cell the band may take its electrons.", "At charge −1, the film doesn't go back once the defect is undone, but in r²SCAN stays 0.47 eV over where it began."], "note_on_the_runs": "A run of rough relaxations has up to four, with the time of all and the steps of the longest.", "run_times": ["rough r²SCAN relaxations of a search, in our DFT code, 40 runs (145 atoms): 35 to 1,476 s each on 4 vCPUs (AMD EPYC, Intel Xeon).", "relaxations with a learned potential, and not DFT, 2 runs (145 atoms): 6 to 7 s each on one shared H100.", "r²SCAN relaxation and single point, in our DFT code, 6 runs (145 atoms): 190 to 744 s each on 8 vCPUs (AMD EPYC, Intel Xeon).", "single points in HSE06, DD-PBE0, HISS, with the search for lower states, in our DFT code, 4 runs (145 atoms): 34 to 84 s each on one H100.", "HSE06 relaxation and single point, in our DFT code, 4 runs (145 atoms): 22 to 52 s each on one H100.", "r²SCAN force constants by finite differences, in our DFT code, 3 runs (145 atoms): 199 to 494 s each on 8 vCPUs (Intel Xeon).", "the molecule O₂ in each method, in our DFT code (2 atoms): 42 s on one H200.", "the molecule H₂ in each method, in our DFT code (2 atoms): 59 s on one H200.", "single point with r²SCAN, then GW, in our DFT code (145 atoms): 32 s on one H100.", "single point with r²SCAN, then the RPA, in our DFT code, 2 runs (145 atoms): 64 to 68 s each on one H100.", "single points in r²SCAN, HSE06, DD-PBE0, HISS, with the search for lower states, in our DFT code (145 atoms): 102 s on one H100.", "single points in HSE06, with the search for lower states, in our DFT code (145 atoms): 30 s on one H100."]}